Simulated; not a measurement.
{"formula": "Rb3Sc2PaTe6", "space_group": "C2/m", "property": "orbital make-up of the electronic states", "method": {"name": "r²SCAN+rVV10, with Löwdin's projections of the states", "program": "our DFT code", "known_error": "In our tests on 61 crystals, our DFT code and VASP agreed within 0.05 eV on a centre and 1 point on a share nine times in ten, but another choice of orbitals often changes a share by 10 to 60% of itself, and typically moves a centre by 0.1 eV, or by 0.3 for an early metal's d and 0.7 for a metal's p."}, "notes": ["Our DFT code projects the states on free atoms' orbitals, made orthogonal by Löwdin's method, and our own script averages over energy, so counts and shares are approximate.", "A shell's centre is the mean energy of the middle 80% of its filled states, over all its element's atoms, and its marks are the means around their 10% and 90% points. Its count includes its share of the bonds, so a formally empty shell has one too.", "Energies are from the Fermi level, and states are counted down to −12 eV, or −17 for Rb 4p, Sc 3d, Pa 6d, Te 5s and Te 5p. A shell may have gaps between its marks, so its centre is a mean and needn't be a level. Weight in a distant band can pull a mark far out, and the centre too.", "In reality the 5f states of Pa are much changed by spin–orbit coupling and by correlation, which are left out, so their figures are only a rough guide.", "Densities of states are of both spins, and are converged to about 5%, except beside narrow peaks and in dips. Those at the Fermi level are averaged over about 0.1 eV, so beside a steep edge they take in its tail.", "The empty d shell of Rb isn't projected on, though those of Ca, Sr and Ba are. So the other atoms' figures take in part of that weight, and can read up to about a fifth higher than they would beside one of those three.", "The rest of the states lies in shells that aren't named, such as most elements' outer s, or in no orbital, as between the atoms. Most metals' empty p shells aren't projected on, so their neighbours' counts and shares take in part of that weight.", "The d shells of Sc and Pa are wide enough to take in part of the neighbours' states, so their weight in the filled states and at the Fermi level can be too high.", "These states are calculated without spin–orbit coupling, which would split Rb 4p and Te 5p.", "The remaining notes are on the crystal's structure and ground state.", "Few compounds of Pa have been made, so a missing competing phase is likelier than usual.", "A partly filled 5f shell has several states in r²SCAN, and a calculation can end in one that is up to 0.1 eV per atom above the lowest, with another gap and another ranking of the magnetic orders. In our tests, r²SCAN's volumes for metals with moments on uranium, plutonium or americium ran from 6% too small to 15% too large.", "The ground state's moments on protactinium are the spins alone, without the orbital moments that spin–orbit coupling brings. The real moments on protactinium, and their order, may be quite different, and in many such metals they vanish.", "DFT can miss strong correlation in the 5f bands of protactinium, so the real states at the Fermi level may be quite different.", "r²SCAN+rVV10 can give a metal moments that are too large, or that the real one lacks, and can choose the wrong order."], "structure": {"cell": {"a": 7.595, "b": 13.121, "c": 8.815, "beta": 106.69}, "sites": [["Rb", "2a", 0, 0, 0], ["Rb", "4g", 0, 0.338, 0], ["Sc", "4h", 0, 0.1679, 0.5], ["Pa", "2d", 0, 0.5, 0.5], ["Te", "4i", 0.2181, 0, 0.6959], ["Te", "8j", 0.2398, 0.3268, 0.6982]], "relaxed_in": "r²SCAN+rVV10", "starting_structure": "a calculated one from the Alexandria database"}, "values": {"filled_shells": {"Rb 4p": {"electrons_per_atom": 6.0, "centre_eV": -12.9, "lower_mark_eV": -13.1, "upper_mark_eV": -12.4}, "Sc 3d": {"electrons_per_atom": 1.7, "centre_eV": -3.14, "lower_mark_eV": null, "upper_mark_eV": -0.8}, "Pa 6d": {"electrons_per_atom": 2.5, "centre_eV": null, "lower_mark_eV": null, "upper_mark_eV": -2.3}, "Pa 5f": {"electrons_per_atom": 1.9, "centre_eV": -1.03, "lower_mark_eV": -3.1, "upper_mark_eV": -0.1}, "Te 5s": {"electrons_per_atom": 1.7, "centre_eV": -11.71, "lower_mark_eV": -12.6, "upper_mark_eV": -11.1}, "Te 5p": {"electrons_per_atom": 4.8, "centre_eV": -3.36, "lower_mark_eV": -4.6, "upper_mark_eV": -2.4}}, "states_at_the_fermi_level_per_eV_per_atom": 0.64, "mean_states_per_eV_per_atom_in_ranges_from_the_fermi_level": {"−1.5 to 0 eV": 0.11, "−0.3 to 0 eV": 0.27, "0 to 0.3 eV": 0.74, "0 to 1.5 eV": 1.21}, "shares_at_the_fermi_level_percent": {"Sc 3d": 45, "Pa 5f": 29, "Pa 6d": 12, "Te 5p": 4, "the rest": 9}, "states_at_the_fermi_level_per_eV_per_atom_of_its_element": {"Sc 3d": 1.73, "Pa 6d": 0.96, "Pa 5f": 2.24, "Te 5s": 0.005, "Te 5p": 0.057}}, "ground_state": {"method": "r²SCAN+rVV10", "program": "our DFT code", "energy_above_hull_meV_per_atom": 19, "magnetic_order": "antiferromagnetic"}, "notes_on_the_results": {"notes": ["Part of Pa 6d lies far down, among the s bands, which pull its lower mark down to −11.7 eV, and can pull its centre too, which comes out at −4.54 eV, so neither is given as a value.", "Part of Sc 3d lies far down, among the s bands, which pull its lower mark down to −7.1 eV, so that isn't given as a value.", "Within 1.5 eV of the Fermi level the density of states, per eV and atom and averaged over about 0.1 eV, is highest (1.94) at +1.20 eV. Unaveraged, it is under 0.002, as in a gap or a very light band, from about −1.72 to −0.52 eV."]}, "run_times": {"this_property": ["Our DFT code, r²SCAN+rVV10 single point with density of states (24 atoms, 80 k-points, 441-point k-mesh for the density of states, spin-polarised): 15 min on 16 vCPUs (Intel Xeon)."]}}